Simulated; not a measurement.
{"formula": "Sr2CoPdO6", "space_group": "P-1", "property": "plasma frequency and Fermi velocity", "method": {"name": "r²SCAN+U (U = 2.3 eV on Co)", "program": "The DFT code and BoltzTraP2 26.3.1", "known_error": "In our tests on 28 metals, its plasma frequencies missed the measured ones by 13% in the median and were mostly too high, most of all in the magnets Fe and FeSn, at 1.7 and 2.6 times the measured."}, "notes": ["BoltzTraP2 interpolated the bands from 1225 irreducible k-points. The sums over the Fermi surface are at 300 K, without spin–orbit coupling. The plasma frequency is Drude's, unscreened. All electrons are taken to have one mean free path λ, which isn't calculated. Correlations that make electrons heavier are left out.", "These figures depend on the U, and this method can leave a real Mott insulator metallic.", "These are the figures of the magnetic order that is given, and can change much with that order.", "The remaining notes are on the crystal's structure and ground state.", "r²SCAN+U can choose the wrong magnetic order, or give one to a crystal that really has none."], "caution": "The crystal's structure or ground state is in some doubt; see the notes after the results.", "structure": {"cell": {"a": 5.457, "b": 5.6, "c": 5.49, "alpha": 59.4, "beta": 61.52, "gamma": 60.46}, "sites": [["Sr", "2i", 0.2528, 0.2464, 0.2492], ["Co", "1a", 0, 0, 0], ["Pd", "1h", 0.5, 0.5, 0.5], ["O", "2i", 0.1952, 0.3068, 0.7404], ["O", "2i", 0.2758, 0.7743, 0.7208], ["O", "2i", 0.2769, 0.7913, 0.2072]], "relaxed_in": "r²SCAN+U (U = 2.3 eV on Co)", "starting_structure": "a calculated one from the Alexandria database"}, "values": {"plasma_frequency_eV": 1.13, "rms_fermi_velocity_1e5_m_per_s": 0.84, "resistivity_times_mean_free_path_1e-16_ohm_m2": 35.8, "lowest_plasma_frequency_eV": 0.84, "highest_plasma_frequency_eV": 1.36, "resistivity_times_mean_free_path_along_best_axis_1e-16_ohm_m2": 26.3, "resistivity_times_mean_free_path_along_worst_axis_1e-16_ohm_m2": 56.4}, "ground_state": {"method": "r²SCAN+U", "program": "dft", "energy_above_hull_meV_per_atom": 71, "magnetic_order": "antiferromagnetic"}, "notes_on_the_results": {"notes": ["The plasma frequency is 1.36 eV at 10° from the normal to the bc plane, 1.14 at 16° from c and 0.84 at 18° from b, with a root mean square of 1.13. On their own k-mesh, these sums have 0.82 states per eV and atom at the Fermi level.", "The resistivity times λ is 26.3 × 10⁻¹⁶ Ω m² at 11° from the normal to the bc plane, 35.5 at 18° from c and 56.4 at 15° from b, with a harmonic mean of 35.8.", "The remaining notes are on the crystal's structure and ground state.", "The crystal comes out as a metal with its U, which suits insulators: a U favours moments, and an order of charges or orbitals that would open a gap can be missed."]}, "run_times": {"this_property": ["r²SCAN+U single point with band energies, 7 runs (20 atoms, 405 k-points, spin-polarised): from 70 s (bands at 181 k-points) to 2.8 min (bands at 409 k-points) on 16 vCPUs (AMD EPYC), summing to 15 min.", "BoltzTraP2, band interpolation and Boltzmann transport, 3 runs (20 atoms, 14 bands): from 5 s (181 irreducible k-points) to 10 s (1,225 irreducible k-points) on 4 vCPUs (AMD EPYC), summing to 21 s.", "Together these used 3.9 vCPU-hours."]}}